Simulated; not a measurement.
{"formula": "Ca3Al2Sb4", "space_group": "Pnnm", "property": "band gap under pressure", "method": {"name": "r²SCAN+rVV10, from cells of slightly less and more volume with the shape and atoms relaxed, at 0 K", "program": "dft", "known_error": "In our tests of r²SCAN on nine mostly stiff crystals without moments, the gap's dE/d ln V was on average 1.0 eV from the measured one and its dE/dP 7 meV per GPa, though a soft crystal's error per GPa can be many times that."}, "notes": ["The remaining notes are on the crystal's structure and ground state.", "The ground state's two gaps alone don't show whether spin–orbit coupling has inverted the bands.", "With spin–orbit coupling a gap in r²SCAN+rVV10 is usually too narrow, unless the bands are inverted, so it needn't be nearer the real one than the gap without."], "caution": "Some of these results are doubtful; see the notes after them.", "values": {"gap_slope_with_pressure_meV_per_GPa": -70.0, "gap_slope_with_log_volume_eV": 2.96, "least_direct_gap_slope_with_log_volume_eV": 2.96, "hydrostatic_bulk_modulus_GPa": 42.3}, "structure": {"cell": {"a": 6.927, "b": 16.822, "c": 4.467}, "sites": [["Ca", "2a", 0, 0, 0], ["Ca", "4g", 0.2746, 0.1964, 0], ["Al", "4g", 0.1366, 0.4138, 0], ["Sb", "4g", 0.2385, 0.833, 0], ["Sb", "4g", 0.2437, 0.5679, 0]], "relaxed_in": "r²SCAN+rVV10", "starting_structure": "a calculated one from the Alexandria database"}, "ground_state": {"method": "r²SCAN+rVV10", "program": "dft", "energy_above_hull_meV_per_atom": 4, "band_gap_eV": 0.38, "band_gap_with_spin_orbit_eV": 0.24, "magnetic_order": "none"}, "notes_on_the_results": {"notes": ["With 1% less and more volume (steps of 0.01 in ln V), and the shape and atoms relaxed, the pressure changes by +0.43 and −0.41 GPa, which is a bulk modulus of 42.3 GPa. Each 1% of volume changes a by 0.54%, b by 0.26% and c by 0.20%.", "The r²SCAN+rVV10 gap changes by −30 meV when squeezed and by +29 meV when stretched, so dE/d ln V is 2.96 eV and dE/dP is −70.0 meV per GPa.", "The gap stays direct, so the least direct gap has nearly the same slope.", "Spin–orbit coupling may invert the bands, and these values, which leave it out, could then be far off.", "The remaining notes are on the crystal's structure and ground state.", "Learned potentials relaxed some other structures of this formula and put them higher, and DFT didn't calculate them, so one may still be lower.", "In r²SCAN+rVV10, a gap as narrow as this crystal's is often half the real one, or less."]}, "run_times": {"this_property": ["r²SCAN+rVV10 relaxation in a fixed cell, 6 runs (18 atoms, 84 k-points): from 14 s (1 step) to 28 s (5 steps) on 16 vCPUs (AMD EPYC), summing to 2.1 min.", "r²SCAN+rVV10 single point with band energies, 3 runs (18 atoms, 48 k-points): from 10 s to 20 s (both of those: bands at 34 k-points) on 16 vCPUs (AMD EPYC), summing to 49 s.", "Together these used 47 vCPU-minutes."]}}